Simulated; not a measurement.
{"formula": "Mn3Al2Si3O12", "space_group": "Ia-3d", "property": "the elastic constants, and the bulk, shear and Young's moduli", "method": {"name": "small strains, starting from the crystal as relaxed in PBE+D3", "program": "our DFT code", "run_in": "PBE+D3", "as_run": ["Our DFT code strained the relaxed crystal, in PBE+D3."], "in_general": "The cell is strained slightly along each independent direction, its atoms are relaxed, and the elastic constants are read from the stresses, in the ground state's own method and magnetic order. The moduli are Hill's means for a dense polycrystal at 0 K. They say how a perfect crystal gives at first, and nothing of when it yields or breaks. Our DFT code, VASP or ABINIT gives the forces and stresses, and our own scripts fit the constants to them. Outside our DFT code they also relax the atoms, and they correct VASP's stress for its cutoff."}, "notes": ["Our DFT code strained the relaxed crystal, in PBE+D3."], "caution": "Some of these results are doubtful; see the notes after them.", "values": {"bulk_modulus_in_GPa": 166, "shear_modulus_in_GPa": 85, "Young's_modulus_in_GPa": 217}, "structure": {"cell": {"a": 11.638}, "sites": [["Mn", "24c", 0.125, 0, 0.25], ["Al", "16a", 0, 0, 0], ["Si", "24d", 0.375, 0, 0.25], ["O", "96h", 0.0346, 0.0483, 0.6522]], "relaxed_in": "PBE+D3", "starting_structure": "a measured one from the Crystallography Open Database"}, "notes_on_the_results": {"notes": ["Elastic constants in GPa (atoms relaxed under strains of about 1%, averaged over magnetic domains): C₁₁ = 284, C₁₂ = 107, C₄₄ = 82.2.", "A polycrystal, by Hill's mean: bulk modulus 166 GPa, shear modulus 84.6 GPa, Young's modulus 217 GPa, Poisson's ratio 0.28."], "on_the_method": {"caveats": ["D3's coefficients change steeply with this crystal's size, which may have given it a false cell, energy, modulus or magnetic order."]}}, "run_times": {"this_calculation": ["Our DFT code, PBE+D3 relaxation in a fixed cell for the elastic constants, 5 runs (80 atoms, 3×3×3 k-mesh, spin-polarised): from 68 s (4 steps) to 3.9 min (5 steps) on 16 vCPUs (AMD EPYC), summing to 12 min."]}}